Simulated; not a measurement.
{"formula": "Dy3Ga5O12", "space_group": "Ia-3d", "property": "the electronic and static permittivities, Born charges and optical vibrations at Γ", "method": {"name": "the dielectric response, starting from the crystal as relaxed in BLYP", "program": "our DFT code", "run_in": "BLYP", "as_run": ["Our DFT code calculated the response to a field and the vibrations at Γ by perturbation theory in BLYP, for the relaxed crystal."], "by_quantity": ["birefringence: BLYP, of the electrons alone, at long wavelengths; in size", "refractive index: BLYP, of the electrons alone, at long wavelengths"], "in_general": "Perturbation theory gives the electronic permittivity and, except in most magnets, the Born charges. Where it can't take the ground state's functional, another stands in. Harmonic vibrations give the ions' part. Against measurements, r²SCAN's electronic permittivity was typically 5% off (HSE06's 2%), at worst 31% high or 66% low, and the top frequency 3%. Across 120 crystals, r²SCAN's static permittivity was typically 4% off below 20, and 21% above. Our DFT code gives the electrons' response and force constants. A repeat uses VASP. Our own scripts take slopes where runs give only forces or Berry phases, impose symmetry and sum rules, find the modes, and apply Gonze and Lee's formulas.", "caveats": ["Our PAW files hold the 4f electrons of Dy in the core, as those of a trivalent ion, so its 4f moments and levels are left out unless a method treats that shell by name."]}, "notes": ["Our DFT code calculated the response to a field and the vibrations at Γ by perturbation theory in BLYP, for the relaxed crystal."], "values": {"electronic_permittivity": 4.14, "static_permittivity": 15.2, "refractive_index": 2.035, "birefringence": 0, "lowest_optical_vibration_at_Γ_in_cm⁻¹": 75, "highest_vibration_at_Γ_without_the_longitudinal_shift_in_cm⁻¹": 684, "highest_vibration_at_Γ_with_the_longitudinal_shift_in_cm⁻¹": 684}, "structure": {"cell": {"a": 12.534}, "sites": [["Dy", "24c", 0.125, 0, 0.25], ["Ga", "16a", 0, 0, 0], ["Ga", "24d", 0.375, 0, 0.25], ["O", "96h", 0.0268, 0.055, 0.6507]], "relaxed_in": "BLYP", "starting_structure": "a measured one from the Crystallography Open Database"}, "notes_on_the_results": {"notes": ["Electronic permittivity ε∞, with the ions held: 4.14. Well below the gap and above the vibrations, the mean gives a refractive index of 2.035.", "Born charges in e, as means over directions: Dy +3.82, Ga1 +3.39, Ga2 +2.79 (principal values +2.59, +2.59 and +3.20), O −2.22 (principal values −2.58, −2.09 and −1.98).", "Static permittivity, with the ions free and the cell held: 15.2. Of the 11.0 that the ions add to the mean, 3.86 comes from the vibration at 283 cm⁻¹ (kinetic energy 68% O and 23% Ga), 1.73 from that at 96 cm⁻¹ (45% Ga, 42% Dy and 13% O) and 1.26 from that at 331 cm⁻¹ (76% O and 23% Ga). The lowest vibration that adds 0.1 or more is at 75 cm⁻¹ (83% Dy and 12% Ga), and adds 0.18. The polar vibrations' mean frequency, weighted by what each adds and taken over inverse squares, is 178 cm⁻¹.", "Optical vibrations at Γ, without the longitudinal shift, run from 75 to 684 cm⁻¹, and number 237. The lowest one's kinetic energy is 83% Dy and 12% Ga, and the highest one's 89% O and 10% Ga. With the field that a long polar wave brings, the polar vibrations reach 652 cm⁻¹ at most, so the highest frequency is still the 684 of one that isn't polar."]}, "run_times": {"this_calculation": ["Our DFT code, BLYP DFPT Γ-point phonons, permittivity and Born charges with their ground state (80 atoms, 3×3×3 k-mesh, 4×4×4 k-mesh for the field's response in a reduced basis): 22 min on 32 vCPUs (AMD EPYC)."]}}